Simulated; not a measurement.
{"formula": "Rb2AgVS4", "space_group": "Fddd", "property": "spin–orbit splittings at the band edges", "method": {"name": "r²SCAN with spin–orbit coupling", "program": "dft", "known_error": "In our tests on 11 semiconductors with no atom heavier than tellurium, r²SCAN's split-off energies were typically 5% under the measured ones (in Carrier and Wei, arXiv:cond-mat/0403409), while its gaps are usually too narrow, and its spin splittings have had only one test against measurement (Sakano et al., arXiv:1205.3005)."}, "notes": ["The bands, and so the gap, were made self-consistent with spin–orbit coupling, with no atom moved.", "The crystal has an inversion, which with time reversal keeps every level twofold, so no band's spins are split.", "Coordinates of k are in the reciprocal axes of the conventional cell.", "The remaining notes are on the crystal's structure and ground state.", "r²SCAN+rVV10 puts Cu's and Ag's filled d levels too high, so such a compound's gap is typically 0.6 to 1.1 eV too narrow, and can close."], "values": {"r²SCAN_gap_without_the_coupling_eV": 1.58, "r²SCAN_gap_with_the_coupling_eV": 1.57, "valence_top_at": "near k = (0.5, 0, 0)", "conduction_bottom_at": "Γ", "valence_spin_splitting_meV": 0, "valence_spin_splitting_coefficient_α_eV_Å": 0, "conduction_spin_splitting_meV": 0, "conduction_spin_splitting_coefficient_α_eV_Å": 0}, "structure": {"origin_choice": 2, "cell": {"a": 5.784, "b": 13.261, "c": 22.892}, "sites": [["Rb", "16g", 0.125, 0.125, 0.4439], ["Ag", "8a", 0.125, 0.125, 0.125], ["V", "8b", 0.125, 0.125, 0.625], ["S", "32h", 0.0796, 0.2773, 0.9309]], "relaxed_in": "r²SCAN+rVV10", "starting_structure": "a measured one from the Crystallography Open Database"}, "ground_state": {"method": "r²SCAN+rVV10", "program": "dft", "energy_above_hull_meV_per_atom": 0, "magnetic_order": "none"}, "notes_on_the_results": {"notes": ["Without the coupling, neither edge is a threefold level that lies clear of the other bands, so no split-off energy is given."]}, "run_times": {"this_property": ["r²SCAN single point, 2 runs (16 atoms): 10 s (20 k-points) and 21 s (120 k-points) on 4 vCPUs (AMD EPYC).", "r²SCAN single point with band energies, 2 runs (16 atoms, 20 k-points): 20 s (bands at 30 k-points) and 21 s (bands at 43 k-points) on 16 vCPUs (Intel Xeon).", "r²SCAN single point with band energies (16 atoms, 20 k-points, bands at 16 k-points): 16 s on 4 vCPUs (AMD EPYC).", "r²SCAN+SOC single point with band energies (16 atoms, 20 k-points, with a search for the band edges over many further k-points): 16 s on 16 vCPUs (AMD EPYC).", "Together these used 18 vCPU-minutes."]}}